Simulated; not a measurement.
{"material": "amorphous SiO₂/largely crystalline HfO₂ with an oxide layer of 75% P and 25% Ta", "family": "dipole layers between amorphous silica and largely crystalline hafnia", "design": {"dopant": "Ta", "codopant": "P", "share": 75}, "added_cations_1e14_per_cm2": {"P": 5.44, "Ta": 1.81}, "method": "Learned potentials made this structure. NEP89 quenched the two films, and PET-MAD relaxed them, and then, with every mass set to 25 u, melted the middle of the stack at 5000 K, held it at 3200 K for 4.5 ps, cooled it to 1400 K in 9 ps and then to 100 K, and relaxed it. r²SCAN at 500 eV (PAW, Γ point, dipole correction) then relaxed it for up to 12 steps, towards 0.12 eV/Å. Atoms tagged 0 stayed where the potentials put them, and those tagged 2 moved as one body. The undoped stacks' and crystalline oxides' values were calculated beforehand in the DFT code, with the same PAW files. A threshold shift is the vacuum step of a blank, which is the same stack with a layer of HfO₂, less this stack's. In trials with P alone, no chain of bonds joined the silica to the hafnia in 3 of 16 cells. The shift of such a cell is that of two separate faces with the oxide between them, and not of a bonded gate stack.", "check_against_measurements": "This method missed its check: for six elements, differences between mean shifts were 0.32 V off, where 0.25 was allowed and predicting no change gives 0.44. That supports a large change's direction, and not its size. The other quantities are unchecked.", "limits": "There is no silicon channel, gate metal or fixed charge, and the layer was put at the interface by hand. The potentials have no explicit long-range electrostatics. PET-MAD's energies favour large dipoles more than r²SCAN's do, so it probably exaggerates differences between layers. The slab's free faces can set its gap. The melt's height is fixed by an assumed volume for each oxide, which the added thickness mostly repeats.", "note": "This is one small glass. Its step scatters from glass to glass by 0.6 to 1.2 V, depending on the layer, so only the mean of many is a prediction. A state's shares are as the DFT code divides it among the atoms, and another division would give other shares.", "zero_of_the_shifts": "The blank only adds HfO₂ to HfO₂, which should shift nothing, yet its vacuum step lies 0.26 ± 0.05 V from that of the stack with no layer, for an unknown cause. So the zero of these shifts is unsure by about that much, and those from the blank were mostly more negative than the measured ones.", "r2SCAN": {"vacuum_step_hafnia_less_silica_eV": -0.83, "slab_gap_eV": 3.717, "highest_filled_state_shares": {"O": 0.96, "Si": 0.0, "Hf": 0.04, "Ta": 0.0, "P": 0.0}, "lowest_empty_state_shares": {"O": 0.34, "Si": 0.0, "Hf": 0.1, "Ta": 0.54, "P": 0.02}, "threshold_shift_V": 0.096, "largest_force_left_eV_per_angstrom": 0.067, "dopants": {"P": {"effective_coordination_number": 3.93, "oxygen_bond_angstrom": 1.536, "share_of_its_oxygens_on_Si": 0.04, "share_of_its_oxygens_on_Hf": 0.83}, "Ta": {"effective_coordination_number": 4.42, "oxygen_bond_angstrom": 1.921, "share_of_its_oxygens_on_Si": 0.0, "share_of_its_oxygens_on_Hf": 0.78}}, "Si_O_Si_bridges": 46, "oxygens_on_one_Si": 4, "O_O_bonds": 0}, "structure_from_the_learned_potentials": {"cell_angstrom": [10.5, 10.5, 30.0], "elements": "O O Si O O O O O O O Si O O O Si Si O O Si Si O O Si Si O O Si O Si Si O Si Si Si Si Si O Si Si O Si O Si O O O O O Si O O O O O O Si O O O O O O O Si O O Si O O O O O O Hf Hf Hf O O O Hf O O O O O Hf O O O Hf Hf Hf O O O Hf O O O O O Hf O O O O O O O Hf O O O O Hf O Hf O O Hf Hf O O O Hf O O O O O Hf O Hf Hf Hf Hf O Hf O O O Hf O Hf Ta O O P O O O O P Ta O P O P O O P O O O O O O O O P O O", "tags": "1010001011010010111101101000001110001111111110101111000010000010000101112211222121112211111212222121121221212212111112122111222222211112111222211111111111111111111111111111", "positions_angstrom": [[8.443, 8.683, 9.93], [10.096, 2.97, 5.979], [1.091, 9.777, 11.169], [10.276, 7.886, 8.103], [8.275, 9.634, 7.459], [0.673, 5.413, 7.221], [8.338, 4.534, 10.385], [6.567, 9.819, 5.314], [1.141, 6.189, 9.66], [0.95, 0.748, 11.878], [7.968, 6.648, 6.328], [6.083, 5.824, 13.099], [10.433, 0.871, 7.524], [6.603, 4.826, 8.32], [6.354, 7.023, 11.969], [10.237, 1.318, 5.969], [4.574, 3.586, 12.689], [9.177, 1.955, 12.715], [8.02, 1.372, 11.71], [2.24, 5.494, 10.653], [8.426, 7.992, 5.472], [3.949, 1.899, 10.937], [5.31, 4.553, 13.747], [3.906, 7.888, 7.878], [3.45, 6.542, 10.813], [9.047, 0.356, 5.345], [1.273, 0.52, 8.355], [5.052, 3.951, 6.499], [8.095, 9.594, 5.846], [8.754, 8.41, 8.411], [5.851, 3.718, 10.478], [3.794, 8.12, 10.892], [3.192, 2.589, 9.653], [2.573, 0.771, 5.815], [4.541, 2.48, 6.95], [5.128, 10.182, 5.98], [2.525, 9.035, 11.393], [0.242, 2.174, 12.259], [8.702, 8.859, 11.504], [7.799, 7.741, 12.296], [6.822, 4.865, 9.907], [3.482, 8.548, 13.964], [5.248, 2.673, 11.524], [2.787, 4.116, 9.991], [1.826, 5.246, 12.216], [2.347, 10.496, 7.251], [6.482, 1.776, 12.063], [4.578, 6.407, 7.73], [9.298, 3.304, 9.937], [0.1, 3.149, 10.922], [6.454, 6.295, 10.533], [8.435, 1.92, 10.212], [7.896, 7.128, 7.897], [5.435, 1.147, 6.661], [3.135, 2.264, 6.154], [9.962, 4.317, 6.942], [8.074, 10.284, 11.889], [4.354, 2.448, 8.556], [2.32, 7.533, 7.64], [6.473, 6.124, 5.971], [8.878, 5.3, 6.218], [1.109, 0.936, 5.134], [4.107, 8.552, 9.349], [0.96, 6.769, 8.115], [9.624, 3.639, 8.388], [4.681, 8.892, 6.865], [5.628, 5.337, 7.122], [1.884, 1.816, 9.122], [3.78, 10.468, 5.056], [10.326, 8.866, 11.718], [1.089, 2.899, 13.444], [0.922, 9.982, 9.55], [5.764, 5.736, 22.934], [7.018, 2.234, 24.515], [2.688, 2.609, 18.022], [4.055, 5.353, 16.865], [8.487, 5.738, 23.12], [5.764, 2.234, 22.933], [5.726, 0.485, 24.89], [1.954, 4.565, 14.001], [5.725, 7.49, 24.89], [6.292, 5.77, 19.819], [9.521, 0.822, 21.117], [4.22, 4.245, 18.664], [0.472, 3.986, 24.882], [9.603, 7.486, 23.408], [8.821, 6.424, 15.879], [5.049, 9.362, 18.927], [6.334, 2.658, 19.85], [1.826, 7.753, 17.738], [6.516, 4.152, 18.563], [7.021, 9.232, 24.515], [4.448, 1.423, 18.49], [3.239, 2.237, 23.13], [5.767, 9.231, 22.932], [9.601, 3.986, 23.407], [0.472, 0.485, 24.882], [4.382, 7.527, 21.177], [8.488, 9.235, 23.122], [2.064, 5.188, 20.459], [6.709, 9.42, 16.846], [4.351, 7.489, 23.42], [5.431, 7.569, 15.338], [8.168, 7.484, 24.938], [2.913, 3.986, 24.942], [10.018, 7.585, 21.433], [5.725, 3.988, 24.89], [10.165, 3.884, 21.238], [8.166, 3.986, 24.934], [1.763, 9.235, 24.515], [1.519, 0.342, 20.984], [0.471, 7.486, 24.882], [3.454, 6.639, 18.389], [2.584, 3.986, 16.549], [3.899, 5.715, 20.28], [2.761, 2.468, 20.096], [0.836, 2.179, 20.788], [0.514, 5.73, 22.926], [0.697, 2.571, 18.66], [1.765, 5.734, 24.514], [7.02, 5.736, 24.515], [7.607, 7.447, 18.477], [7.22, 10.455, 20.449], [4.464, 3.961, 21.295], [9.602, 0.487, 23.409], [3.236, 9.238, 23.129], [2.912, 0.487, 24.944], [3.237, 5.738, 23.128], [0.511, 2.234, 22.928], [8.168, 0.485, 24.937], [4.352, 0.487, 23.421], [4.034, 4.975, 14.667], [7.103, 7.386, 16.574], [0.534, 9.171, 20.615], [5.664, 9.121, 20.835], [4.353, 3.988, 23.418], [0.449, 6.397, 17.178], [9.459, 2.515, 17.422], [0.541, 5.76, 14.754], [0.513, 9.231, 22.927], [8.484, 2.235, 23.121], [1.765, 2.236, 24.514], [2.911, 7.486, 24.943], [0.218, 5.797, 20.82], [5.184, 10.345, 17.356], [10.065, 4.182, 16.311], [6.054, 5.792, 17.111], [1.156, 10.427, 17.041], [5.173, 8.14, 11.791], [8.582, 1.299, 18.841], [8.352, 3.906, 18.238], [1.201, 7.522, 19.631], [7.539, 6.738, 19.851], [4.673, 2.189, 20.498], [5.69, 3.357, 16.845], [8.608, 0.275, 19.953], [3.064, 7.046, 15.992], [3.985, 8.126, 15.259], [5.575, 1.218, 15.748], [2.3, 0.967, 16.86], [10.175, 5.679, 16.047], [3.961, 9.284, 16.389], [8.777, 5.897, 19.995], [7.853, 2.223, 16.053], [7.229, 7.78, 20.904], [6.328, 3.474, 14.512], [1.408, 9.755, 18.46], [10.347, 0.663, 16.835], [9.37, 9.51, 19.513], [6.396, 2.514, 15.769], [4.629, 0.452, 21.261], [1.272, 9.153, 16.198]]}, "structure_after_r2SCAN": {"cell_angstrom": [10.5, 10.5, 30.0], "elements": "O O Si O O O O O O O Si O O O Si Si O O Si Si O O Si Si O O Si O Si Si O Si Si Si Si Si O Si Si O Si O Si O O O O O Si O O O O O O Si O O O O O O O Si O O Si O O O O O O Hf Hf Hf O O O Hf O O O O O Hf O O O Hf Hf Hf O O O Hf O O O O O Hf O O O O O O O Hf O O O O Hf O Hf O O Hf Hf O O O Hf O O O O O Hf O Hf Hf Hf Hf O Hf O O O Hf O Hf Ta O O P O O O O P Ta O P O P O O P O O O O O O O O P O O", "tags": "1010001011010010111101101000001110001111111110101111000010000010000101112211222121112211111212222121121221212212111112122111222222211112111222211111111111111111111111111111", "positions_angstrom": [[8.441, 8.71, 9.921], [10.096, 2.97, 5.979], [1.004, 9.896, 11.192], [10.276, 7.886, 8.103], [8.275, 9.634, 7.459], [0.673, 5.413, 7.221], [8.327, 4.69, 10.353], [6.567, 9.819, 5.314], [1.117, 6.213, 9.656], [0.924, 0.88, 11.893], [7.968, 6.648, 6.328], [5.892, 6.098, 13.025], [10.433, 0.871, 7.524], [6.603, 4.826, 8.32], [6.255, 7.222, 11.884], [10.237, 1.318, 5.969], [4.398, 3.798, 12.626], [9.102, 2.011, 12.72], [7.913, 1.516, 11.716], [2.204, 5.533, 10.663], [8.426, 7.992, 5.472], [3.946, 1.986, 10.944], [5.025, 4.885, 13.625], [3.906, 7.888, 7.878], [3.408, 6.602, 10.832], [9.047, 0.356, 5.345], [1.273, 0.52, 8.355], [5.052, 3.951, 6.499], [8.095, 9.594, 5.846], [8.754, 8.41, 8.411], [5.814, 3.887, 10.528], [3.689, 8.2, 10.858], [3.181, 2.628, 9.647], [2.573, 0.771, 5.815], [4.541, 2.48, 6.95], [5.128, 10.182, 5.98], [2.403, 9.08, 11.324], [0.162, 2.281, 12.283], [8.612, 9.006, 11.487], [7.688, 7.911, 12.283], [6.796, 4.994, 9.906], [3.125, 9.244, 13.795], [5.176, 2.845, 11.559], [2.761, 4.158, 9.986], [1.706, 5.338, 12.197], [2.347, 10.496, 7.251], [6.415, 1.986, 12.157], [4.578, 6.407, 7.73], [9.242, 3.409, 9.94], [0.028, 3.231, 10.933], [6.415, 6.455, 10.47], [8.313, 2.08, 10.227], [7.896, 7.128, 7.897], [5.435, 1.147, 6.661], [3.135, 2.264, 6.154], [9.962, 4.317, 6.942], [7.905, 10.418, 11.773], [4.354, 2.448, 8.556], [2.32, 7.533, 7.64], [6.473, 6.124, 5.971], [8.878, 5.3, 6.218], [1.109, 0.936, 5.134], [4.058, 8.594, 9.324], [0.96, 6.769, 8.115], [9.624, 3.639, 8.388], [4.681, 8.892, 6.865], [5.628, 5.337, 7.122], [1.892, 1.826, 9.111], [3.78, 10.468, 5.056], [10.216, 9.051, 11.778], [0.909, 3.082, 13.491], [0.829, 10.051, 9.568], [5.279, 6.415, 22.734], [6.534, 2.913, 24.316], [2.296, 3.183, 17.852], [3.67, 5.928, 16.657], [8.002, 6.417, 22.921], [5.279, 2.914, 22.733], [5.242, 1.164, 24.69], [1.625, 4.821, 14.058], [5.24, 8.17, 24.69], [5.797, 6.453, 19.567], [9.015, 1.554, 20.934], [3.785, 4.853, 18.436], [-0.013, 4.666, 24.682], [9.118, 8.165, 23.208], [8.448, 6.939, 15.621], [4.589, 9.953, 18.762], [5.921, 3.321, 19.703], [1.401, 8.322, 17.504], [6.175, 4.777, 18.404], [6.536, 9.912, 24.316], [4.025, 2.03, 18.334], [2.754, 2.916, 22.93], [5.282, 9.91, 22.732], [9.116, 4.665, 23.208], [-0.012, 1.165, 24.683], [3.895, 8.19, 20.979], [8.004, 9.914, 22.922], [1.605, 5.828, 20.234], [6.24, 9.948, 16.656], [3.866, 8.168, 23.22], [5.042, 8.138, 15.101], [7.683, 8.163, 24.738], [2.428, 4.665, 24.742], [9.558, 8.239, 21.218], [5.24, 4.668, 24.691], [9.705, 4.547, 21.027], [7.681, 4.665, 24.734], [1.278, 9.914, 24.315], [1.011, 0.998, 20.749], [-0.014, 8.165, 24.683], [3.029, 7.245, 18.153], [2.188, 4.509, 16.273], [3.442, 6.373, 20.074], [2.338, 3.12, 19.915], [0.402, 2.851, 20.606], [0.03, 6.409, 22.726], [0.292, 3.163, 18.465], [1.28, 6.413, 24.314], [6.535, 6.415, 24.315], [7.212, 8.031, 18.217], [6.741, 11.129, 20.27], [4.007, 4.643, 21.092], [9.117, 1.166, 23.21], [2.751, 9.918, 22.93], [2.427, 1.166, 24.745], [2.752, 6.417, 22.928], [0.026, 2.913, 22.728], [7.683, 1.164, 24.737], [3.868, 1.166, 23.221], [3.744, 5.368, 14.497], [6.717, 7.93, 16.315], [0.083, 9.79, 20.392], [5.193, 9.783, 20.66], [3.868, 4.668, 23.218], [0.077, 6.923, 16.908], [9.08, 3.083, 17.244], [0.191, 6.208, 14.499], [0.028, 9.91, 22.728], [8.0, 2.914, 22.921], [1.28, 2.915, 24.314], [2.426, 8.165, 24.743], [-0.245, 6.446, 20.616], [4.738, 10.889, 17.174], [9.687, 4.696, 16.064], [5.656, 6.356, 16.868], [0.75, 10.999, 16.833], [5.063, 8.32, 11.742], [8.108, 1.93, 18.635], [7.992, 4.526, 18.013], [0.723, 8.124, 19.383], [7.068, 7.389, 19.62], [4.253, 2.853, 20.336], [5.406, 3.856, 16.758], [8.136, 0.955, 19.788], [2.675, 7.569, 15.706], [3.594, 8.693, 15.05], [5.172, 1.747, 15.621], [1.91, 1.528, 16.69], [9.806, 6.195, 15.776], [3.527, 9.774, 16.26], [8.272, 6.513, 19.83], [7.507, 2.612, 15.946], [6.762, 8.457, 20.642], [6.088, 3.925, 14.445], [0.96, 10.323, 18.249], [9.95, 1.24, 16.621], [8.901, 10.185, 19.367], [6.071, 2.983, 15.685], [4.148, 1.11, 21.073], [0.866, 9.735, 15.976]]}, "run_times": ["melt and quench of 2 cells with the learned potential PET-MAD, 64 runs (172 atoms): 2,113 to 5,304 s each on 4 vCPUs (AMD EPYC, Intel Xeon).", "r²SCAN relaxation, 128 runs (172 atoms): 117 to 1,075 s each on 16 vCPUs (AMD EPYC, Intel Xeon).", "HSE06 single point, 4 runs (172 atoms): 440 to 732 s each on 16 vCPUs (AMD EPYC, Intel Xeon)."]}